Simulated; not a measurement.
{"formula": "FeNiPt2", "space_group": "P4/mmm", "property": "electric field gradients and quadrupole couplings", "method": {"name": "r²SCAN", "program": "our DFT code", "known_error": "These runs use our DFT code's usual PAW data, as the ground state did."}, "notes": ["The gradients are for atoms at rest. Vzz is the tensor's principal value of largest size. A coupling is the size of eQVzz/h, for the isotope's tabulated quadrupole moment Q (Stone, IAEA, INDC(NDS)-0833, 2021).", "Spin–orbit coupling is left out, which can move the gradients at and beside Pt. In our tests it moved some heavy elements' by next to nothing, and Bi's in Bi₂Se₃ by over half.", "We haven't compared a gradient at Pt with measurement, so the known error doesn't cover it.", "The gradients are those of the magnetic state, whose order, uneven filling of the orbitals or slight distortion can give a site a gradient or an asymmetry that the structure's symmetry forbids. Where it makes a site's atoms differ, the largest is given. An NQR line leaves out the hyperfine field of that order, which would split it.", "The remaining notes are on the crystal's structure and ground state.", "A crystal with this formula and space group has been made, but this one began from another, predicted structure, and needn't have the same arrangement of atoms.", "r²SCAN puts the magnetic metals Cr, Fe and Co too low in energy beside many of their compounds, so one that has been made can seem unstable, most of all where that element is among its competing phases.", "r²SCAN can give a metal moments that are too large, or that the real one lacks, and can choose the wrong order."], "caution": "Some of these results are doubtful; see the notes after them.", "values": {"sites": {"Fe": {"Vzz_1e21_V_per_m2": 2.01, "asymmetry": 0.0}, "Ni": {"Vzz_1e21_V_per_m2": -0.42, "asymmetry": 0.0, "isotope": "61Ni", "quadrupole_coupling_size_MHz": 1.65, "highest_NQR_line_MHz": 0.826}, "Pt": {"Vzz_1e21_V_per_m2": 8.71, "asymmetry": 0.0, "Vzz_axis": "along c"}}}, "structure": {"cell": {"a": 2.715, "c": 7.335}, "sites": [["Fe", "1a", 0, 0, 0], ["Ni", "1b", 0, 0, 0.5], ["Pt", "2h", 0.5, 0.5, 0.2532]], "relaxed_in": "r²SCAN", "starting_structure": "a calculated one from the Alexandria database"}, "ground_state": {"method": "r²SCAN", "program": "our DFT code", "energy_above_hull_meV_per_atom": 71, "magnetic_order": "ferromagnetic"}, "notes_on_the_results": {"notes": ["By Löwdin's projections in our DFT code, Pt's d orbitals hold 9.05 electrons, and dxy + dx²−y² − (dxz + dyz)/2 − dz² is −0.06, with z along the axis of Vzz. These counts move charge from anions to cations, so they compare only between sites with like neighbours, and to about 0.03 electron. A positive imbalance makes Vzz more positive, but uneven p orbitals, which aren't counted, often outweigh it.", "The gradient at Pt is what is left of large parts that cancel.", "The gradient at Ni is less sure than the known error says. In our repeats of gradients over 0.3 × 10²¹ V/m² that passed our other checks, our DFT code's and VASP's sizes differed by over a quarter at 17 of 48 sites of Ni, against 4% of the sites of most other elements.", "At Fe and Ni, a coarser mesh of k-points may change the gradient by up to a quarter, or by 0.04 × 10²¹ V/m² where it is small.", "The remaining notes are on the crystal's structure and ground state.", "The crystal lies 71 meV per atom above another structure of this formula, one from the Materials Project in space group P4/mmm too but with its atoms arranged differently."]}, "run_times": {"this_property": ["Our DFT code, r²SCAN single point with electric field gradients (4 atoms, 18,502 k-points, spin-polarised): 53 s on 16 vCPUs (Intel Xeon).", "Our DFT code, r²SCAN single point with electric field gradients on a coarser k-mesh as a check (4 atoms, 7,056 k-points, spin-polarised): 1.8 min on 4 vCPUs (Intel Xeon).", "Our DFT code, r²SCAN single point (4 atoms, 4,608 k-points, spin-polarised): 6.1 min on 4 vCPUs (Intel Xeon).", "Together these used 46 vCPU-minutes."]}}